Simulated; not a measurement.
{"formula": "Tb4FeGa6Ge6", "space_group": "Im-3m", "property": "altermagnetism and spin splitting", "method": {"name": "r²SCAN", "program": "our DFT code", "known_error": "Its classing of a given order agreed with a second analysis for all 137 antiferromagnets in our tests, so it is as sure as the calculated order and structure."}, "notes": ["In the calculated order, spins are opposed in all of the Fe–Fe pairs at 7.44 Å and in none at 8.59 Å. The real crystal's pattern can be another.", "The class leaves out the moments of the 4f electrons that are held in the core, and so holds only while those have no order of their own.", "The remaining notes are on the crystal's structure and ground state.", "Tb is calculated as trivalent, with its 4f electrons held in the core, so their moment and levels are left out. Its PAW file is pslibrary's, regenerated with an added f projector that was set by agreement with VASP.", "r²SCAN puts the magnetic metals Cr, Fe and Co too low in energy beside many of their compounds, so one that has been made can seem unstable, most of all where that element is among its competing phases.", "r²SCAN can give a metal moments that are too large, or that the real one lacks, and can choose the wrong order."], "structure": {"cell": {"a": 8.592}, "sites": [["Tb", "8c", 0.25, 0.25, 0.25], ["Fe", "2a", 0, 0, 0], ["Ga", "12d", 0.25, 0, 0.5], ["Ge", "12e", 0.2916, 0, 0]], "relaxed_in": "r²SCAN", "starting_structure": "a calculated one from the Materials Project"}, "values": {"is_altermagnet_without_4f_moments": false, "largest_spin_moment_within_a_sphere_without_4f_moments_μB": 2.37}, "ground_state": {"method": "r²SCAN", "program": "our DFT code", "energy_above_hull_meV_per_atom": 73, "magnetic_order_without_4f_moments": "antiferromagnetic"}, "notes_on_the_results": {"notes": ["It isn't an altermagnet, since a translation takes one spin's atoms to the other's, which makes the two spins' bands the same at every k-point. None of the orders that were searched is one."]}}